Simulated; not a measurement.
{"material": "amorphous Ge₁₀Se₉₀", "family": "selector and phase-change alloys", "design": {"base": "Se", "second": "Ge", "second_percent": 10, "third": null, "third_percent": 0, "fourth": null, "fourth_percent": 0}, "nominal_atomic_percent": {"Ge": 10.0, "Se": 90.0}, "method": "One cell of this glass, which learned potentials quenched from the melt and DFT then relaxed. One cell's values scatter about the glass's. The melts were cooled under a load, which was chosen to bring six trial glasses near their measured densities. So fast a quench leaves more disorder than a real glass has, and the composition may really crystallise or unmix. VASP then calculated the cells in r²SCAN+rVV10 at one k-point, without spin. A cell counts as relaxed if no force is over 0.15 eV/Å. A learned potential proposes how the ions follow a strain or a field, and directions in which it slides are pinned. That can leave one cell's modulus a fifth too high. The moduli are Voigt's averages, an upper bound. Neighbours are counted within 0.4 Å of the sum of their covalent radii but not across four-membered rings, and their means are over the atoms. The mean bond length averages each kind of bond's median. The formation energy is from the elements' crystals and molecules, whose runs had their own cutoff and k-meshes, with no correction. The electrons' responses are plain r²SCAN's. The spectrum is of independent electrons on a finer mesh, with the empty bands raised by HSE06's shift. Tauc's line is fitted where α is 100,000 to 400,000 per cm. The index is at 1550 nm, from that spectrum alone. The index leaves out the defects' absorption, below the Tauc gap or under 0.25 eV in r²SCAN. A nearly gapless cell's index can be a fifth from the others'.", "check_against_measurements": {"summary": "Against measurements on chalcogenide films and glasses, this method's mean error, and its root-mean-square error in a change, were: density 3% low and 4% (32 cases, and 1 with no value); Young's modulus 14% low and 20% (32 cases); index 7% high and 11% (18 cases); dielectric constant κ 4% high and 24% (8 cases, and 2 with no value); Tauc gap 22% low and 29% (27 cases). Over amorphous materials of all sorts, they were 1% high and 2% for 50 bond lengths, and 1% high and 13% for 53 coordination numbers. Between like materials the Tauc gap did no better than predicting no change. There were too few cases to judge dielectric constant κ. No formation energy or thermal conductivity was compared.", "properties": {"density": {"bar": "met", "least_change_taken_as_resolved": "10%"}, "Young's modulus": {"bar": "missed, with an error in a change of 20%, against a bar of 13% and 44% for predicting no change", "least_change_taken_as_resolved": "22%"}, "refractive index": {"bar": "missed, with an error in a change of 11%, against a bar of 3.5% and 22% for predicting no change", "least_change_taken_as_resolved": "13%"}, "mean bond length": {"bar": "missed, with an error in a change of 2.7% among films, against a bar of 2% and 22% for predicting no change", "least_change_taken_as_resolved": "4%"}, "mean coordination number": {"bar": "missed, with an error in a change of 13% (15% among films), against a bar of 10% and 69% for predicting no change", "least_change_taken_as_resolved": "17%"}}, "failed": {"Tauc gap, between like materials": "an error in a change of 29%, against a bar of 9% and 24% for predicting no change"}}, "atoms_in_the_cell": {"Ge": 10, "Se": 90}, "density_g_per_cm3": 4.311, "youngs_modulus_gpa": 14.072, "mean_coordination": 2.2, "mean_bond_length_angstrom": 2.374, "formation_energy_ev_per_atom": 0.012, "refractive_index": 2.678, "tauc_gap_ev": 1.475, "bulk_modulus_gpa": 12.693, "shear_modulus_gpa": 5.35, "hse06_gap_between_levels_at_gamma_ev": 0.26, "failures": ["It gave no response to a field. Its gap in r²SCAN is under 0.25 eV, which is too narrow for a finite field."], "structure_from_the_learned_potential": {"cubic_cell_side_angstrom": 14.568, "positions_angstrom": {"Ge": [[10.166, 7.212, 13.161], [12.046, 9.997, 13.569], [11.739, 2.723, 13.69], [0.925, 7.346, 4.699], [3.577, 8.7, 2.57], [13.767, 4.38, 10.851], [2.299, 5.793, 11.021], [7.486, 1.932, 8.218], [6.903, 12.214, 3.291], [9.583, 11.816, 5.598]], "Se": [[13.753, 6.59, 9.942], [6.248, 6.314, 8.584], [11.339, 13.0, 11.151], [0.811, 1.264, 9.279], [8.338, 3.641, 6.838], [6.744, 2.972, 10.258], [7.37, 11.913, 11.059], [10.73, 6.214, 7.713], [3.604, 10.295, 11.065], [10.527, 3.991, 8.183], [2.123, 12.485, 8.47], [7.868, 7.048, 1.368], [12.534, 12.236, 14.185], [4.477, 8.07, 0.441], [6.543, 10.639, 1.55], [0.393, 5.261, 5.705], [8.837, 8.773, 4.173], [0.791, 7.619, 11.337], [2.845, 1.805, 8.248], [7.245, 11.323, 5.45], [2.206, 2.022, 5.97], [10.013, 1.125, 14.222], [7.25, 3.998, 3.313], [12.485, 6.637, 13.602], [13.854, 11.659, 1.483], [10.58, 0.765, 7.133], [6.095, 3.558, 5.267], [2.476, 10.814, 2.27], [1.862, 8.957, 6.179], [12.683, 9.428, 5.802], [3.399, 12.007, 4.092], [7.95, 1.96, 0.412], [14.103, 2.178, 3.737], [9.77, 9.413, 13.886], [9.043, 0.241, 8.91], [4.934, 13.612, 3.341], [7.249, 1.1, 11.61], [12.64, 1.606, 2.063], [12.411, 0.481, 11.012], [14.392, 8.726, 7.363], [12.57, 2.613, 5.507], [4.8, 8.923, 4.575], [7.077, 7.148, 6.529], [2.016, 14.105, 0.114], [2.569, 4.204, 5.318], [9.616, 6.917, 3.045], [8.079, 12.445, 13.255], [4.216, 12.179, 7.382], [2.383, 8.668, 14.086], [2.675, 5.587, 8.664], [13.846, 2.992, 8.883], [1.941, 1.481, 1.393], [5.798, 13.487, 8.419], [12.612, 9.654, 11.227], [2.714, 10.791, 13.179], [1.839, 10.384, 9.518], [11.126, 4.203, 4.578], [4.689, 3.877, 12.832], [1.861, 0.285, 12.434], [13.304, 0.99, 13.142], [12.786, 12.301, 6.52], [12.64, 12.943, 3.097], [9.223, 8.983, 9.886], [5.471, 6.591, 4.948], [12.51, 3.818, 1.031], [13.221, 8.458, 0.363], [9.531, 6.89, 10.855], [13.348, 11.764, 10.65], [1.144, 4.006, 12.137], [7.88, 1.742, 2.755], [8.631, 5.695, 14.248], [3.828, 13.99, 11.53], [9.722, 14.055, 4.656], [13.581, 8.46, 3.813], [11.772, 6.228, 5.486], [5.867, 0.808, 6.899], [5.387, 0.614, 12.897], [4.159, 2.316, 1.627], [12.624, 14.384, 7.702], [4.465, 6.044, 12.03], [14.294, 12.97, 4.754], [10.268, 11.311, 7.71], [10.55, 10.436, 3.799], [6.153, 12.397, 0.01], [2.135, 6.811, 2.749], [4.166, 7.383, 8.652], [7.055, 9.647, 10.593], [8.84, 13.36, 2.528], [4.142, 4.362, 0.593], [11.519, 4.151, 11.805]]}}, "structure_relaxed_by_dft": {"cubic_cell_side_angstrom": 14.45, "positions_angstrom": {"Ge": [[10.071, 7.085, 13.075], [11.833, 9.954, 13.489], [11.666, 2.662, 13.624], [0.965, 7.353, 4.629], [3.608, 8.695, 2.496], [13.633, 4.379, 10.81], [2.271, 5.809, 10.969], [7.395, 1.853, 8.2], [6.948, 12.155, 3.163], [9.498, 11.68, 5.57]], "Se": [[13.679, 6.588, 9.884], [6.196, 5.991, 8.369], [11.322, 12.957, 11.009], [0.856, 1.373, 9.101], [8.362, 3.447, 6.733], [6.558, 2.937, 10.157], [7.456, 11.85, 10.894], [10.688, 6.205, 7.716], [3.642, 10.229, 10.946], [10.403, 4.003, 8.159], [1.991, 12.471, 8.495], [7.694, 6.888, 1.294], [12.261, 12.207, 14.138], [4.498, 7.938, 0.385], [6.619, 10.54, 1.457], [0.431, 5.237, 5.572], [8.576, 8.697, 4.117], [0.738, 7.61, 11.377], [2.868, 1.973, 8.076], [7.154, 11.267, 5.343], [2.248, 2.016, 5.772], [9.936, 1.024, 14.046], [7.195, 3.976, 3.198], [12.399, 6.619, 13.517], [13.733, 11.598, 1.426], [10.458, 0.725, 7.153], [6.091, 3.574, 5.135], [2.532, 10.807, 2.158], [1.914, 8.939, 6.134], [12.577, 9.299, 5.842], [3.443, 12.021, 3.974], [7.87, 1.9, 0.298], [13.915, 1.94, 3.765], [9.565, 9.267, 13.772], [8.936, 0.172, 8.965], [4.997, 13.574, 3.138], [7.207, 1.119, 11.55], [12.336, 1.505, 2.139], [12.387, 0.566, 10.894], [14.344, 8.574, 7.332], [12.453, 2.517, 5.542], [4.734, 8.933, 4.572], [7.059, 7.077, 6.482], [1.889, 14.018, 0.06], [2.561, 4.169, 5.02], [9.302, 6.751, 3.067], [8.181, 12.394, 13.078], [4.005, 12.129, 7.275], [2.418, 8.669, 13.957], [2.526, 5.864, 8.576], [13.684, 3.066, 8.793], [1.829, 1.494, 1.343], [5.744, 13.283, 8.254], [12.37, 9.646, 11.14], [2.918, 10.804, 13.095], [1.786, 10.335, 9.523], [11.101, 4.195, 4.602], [4.572, 3.888, 12.991], [1.882, 0.391, 12.265], [13.275, 0.989, 13.054], [12.76, 12.161, 6.621], [12.473, 12.595, 3.207], [9.083, 8.73, 9.688], [5.48, 6.626, 4.785], [12.202, 3.748, 1.166], [13.073, 8.485, 0.417], [9.305, 6.689, 10.811], [13.33, 11.687, 10.66], [1.14, 3.963, 12.056], [7.801, 1.684, 2.65], [8.597, 5.491, 14.153], [3.792, 13.826, 11.415], [9.722, 13.93, 4.657], [13.464, 8.439, 3.791], [11.773, 6.226, 5.492], [5.845, 0.749, 6.777], [5.329, 0.561, 12.803], [4.072, 2.243, 1.69], [12.574, 14.302, 7.668], [4.506, 5.927, 11.865], [14.222, 12.668, 4.808], [10.071, 11.133, 7.703], [10.442, 10.262, 3.785], [6.23, 12.32, 14.376], [2.144, 6.821, 2.657], [4.309, 7.346, 8.799], [7.029, 9.593, 10.502], [8.922, 13.295, 2.453], [4.058, 4.399, 0.856], [11.382, 4.105, 11.766]]}}, "run_times": ["melt and quench on a learned NEP in LAMMPS, and an anneal on PET-MAD-S 1.6, 6 runs (100 atoms): 751 to 1,161 s each on 4 vCPUs (AMD EPYC, Intel Xeon).", "r²SCAN+rVV10 relaxation in VASP, 6 runs (100 atoms): 483 to 1,649 s each on 16 vCPUs (AMD EPYC).", "r²SCAN response to a field in VASP, 3 runs (100 atoms): 2,395 to 3,074 s each on 16 vCPUs (AMD EPYC).", "r²SCAN+rVV10 force constants in VASP, 3 runs (100 atoms): 571 to 719 s each on 16 vCPUs (AMD EPYC, Intel Xeon).", "r²SCAN+rVV10 elastic constants in VASP, 6 runs (100 atoms): 859 to 1,559 s each on 16 vCPUs (AMD EPYC, Intel Xeon).", "HSE06 levels in VASP, 4 runs (100 atoms): 207 to 353 s each on 16 vCPUs (AMD EPYC, Intel Xeon).", "r²SCAN optical spectrum in VASP, 4 runs (100 atoms): 537 to 723 s each on 16 vCPUs (AMD EPYC).", "r²SCAN response to a field in VASP, with no result: 138 s on 16 vCPUs (AMD EPYC)."]}